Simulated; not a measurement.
{"formula": "Cu2HgSnTe4", "space_group": "I-42m", "property": "lattice thermal conductivity", "of": {"temperature_K": 300}, "method": {"name": "the phonons' Boltzmann equation with three-phonon, four-phonon and isotope scattering but none by electrons, and wave-like tunnelling between branches, on forces from r²SCAN+rVV10", "program": "The DFT code, phono3py 4.13 and FourPhonon 1.3, with our own scripts for the force constants", "known_error": "In our test of r²SCAN near 300 K on 44 crystals that are bonded in three dimensions, it lay typically 13% above single crystals' measured values and 50% above polycrystals', and one in ten was off by a factor of 2. None of those was a metal or a magnet, or held hydrogen."}, "notes": ["The crystal is taken as perfectly ordered, and any mixing of its elements on one kind of site, as in a solid solution, would usually lower the conductivity, and greatly if their masses differ widely.", "The conductivity is a mean over directions, for the perfect lattice as it is at 0 K, whether or not that survives to this temperature.", "The force constants were fitted to the forces in 140 randomly displaced supercells, without the long-range forces of Born charges, which need a gap.", "The strongest bonds set the cubic forces' share, which says little of a loosely held atom.", "The carriers' medians are weighted by the heat that each mode carries, and that of the free path needn't be the product of the other two. These medians follow whichever modes still carry the heat, so more scattering can raise them.", "Branches are counted from the lowest at each wavevector.", "The phonons' mesh has 1,210 wavevectors, and a listed mode's share of the heat is that of all its equivalent wavevectors together. The modes nearest Γ also stand for the longer waves that the mesh misses, so their shares, and those of the lowest frequencies, depend on the mesh. The four-phonon rates are sampled at random, so the lifetime and share of a mode that is scattered mostly that way can be far off.", "Tunnelling between branches is in the conductivity, and is left out of the shares of the heat and of the medians. Tunnelling isn't calculated again for any figure in grains, with one isotope or without four-phonon scattering.", "The grains' walls are taken to scatter every phonon.", "The heat capacity and the diffusivity too are the vibrations' alone.", "The supercells' electrons are smeared by 0.2 eV, which weakens any anomaly that comes from the Fermi surface.", "Wavevectors q are in the reciprocal axes of the conventional cell.", "The values leave out spin–orbit coupling.", "The remaining notes are on the crystal's structure and ground state.", "r²SCAN+rVV10 puts Cu's and Ag's filled d levels too high, so such a compound's gap is typically 0.6 to 1.1 eV too narrow, and can close."], "caution": "Some of these results are doubtful; see the notes after them.", "values": {"conductivity_W_per_m_K": 2.5, "conductivity_by_axis_W_per_m_K": {"a": 2.8, "b": 2.8, "c": 1.9}, "isotopically_pure_conductivity_W_per_m_K": 2.5, "conductivity_in_100_nm_grains_W_per_m_K": 1.4, "lattice_thermal_diffusivity_mm2_per_s": 1.9, "isochoric_heat_capacity_MJ_per_m3_K": 1.35, "heat_carriers": {"median_free_path_nm": 74, "median_speed_km_per_s": 1.6, "median_lifetime_ps": 41, "percent_of_heat_capacity_that_carries_half_the_heat": 0.47}, "frequency_below_which_heat_is_carried_cm-1": {"50%": 23, "90%": 73}, "percent_of_heat_by_frequency_cm-1": {"0 to 10": 18, "10 to 20": 29, "20 to 30": 18, "30 to 40": 5, "40 to 50": 8, "50 to 60": 7, "60 to 70": 4, "70 to 80": 4, "80 to 90": 3, "over 90": 5}, "percent_of_heat_by_branch": {"1": 28, "2": 25, "3": 15, "4": 4, "5": 5, "6": 3, "7 to 24": 19}, "modes_that_carry_the_most_heat": [{"branch": 2, "at": "q = (1/11, 0, 0)", "equivalent_wavevectors": 4, "frequency_cm-1": 10, "speed_km_per_s": 1.9, "lifetime_ps": 430, "percent_of_heat": 6.7}, {"branch": 1, "at": "q = (1/11, 0, 0)", "equivalent_wavevectors": 4, "frequency_cm-1": 9, "speed_km_per_s": 1.8, "lifetime_ps": 360, "percent_of_heat": 5.0}, {"branch": 3, "at": "q = (1/11, 0, 0)", "equivalent_wavevectors": 4, "frequency_cm-1": 15, "speed_km_per_s": 3.1, "lifetime_ps": 120, "percent_of_heat": 4.9}, {"branch": 1, "at": "q = (1/11, 0, 1/5)", "equivalent_wavevectors": 8, "frequency_cm-1": 10, "speed_km_per_s": 1.3, "lifetime_ps": 360, "percent_of_heat": 4.5}, {"branch": 3, "at": "q = (0, 0, 1/5)", "equivalent_wavevectors": 2, "frequency_cm-1": 17, "speed_km_per_s": 3.1, "lifetime_ps": 140, "percent_of_heat": 3.2}, {"branch": 2, "at": "q = (1/11, 0, 1/5)", "equivalent_wavevectors": 8, "frequency_cm-1": 14, "speed_km_per_s": 1.8, "lifetime_ps": 120, "percent_of_heat": 2.9}, {"branch": 3, "at": "q = (1/11, 0, 1/5)", "equivalent_wavevectors": 8, "frequency_cm-1": 25, "speed_km_per_s": 3.0, "lifetime_ps": 36, "percent_of_heat": 2.5}, {"branch": 1, "at": "q = (1/11, 1/11, 0)", "equivalent_wavevectors": 4, "frequency_cm-1": 9, "speed_km_per_s": 1.3, "lifetime_ps": 370, "percent_of_heat": 2.2}], "heat_capacity_weighted_anharmonic_linewidth_percent_of_frequency": 2.4, "cubic_forces_at_classical_thermal_displacements_percent_of_harmonic": 23, "four_phonon_percent_of_heat_carrying_phonons_scattering": 22, "tunnelling_percent_of_conductivity": 3}, "measured": ["Measured: thermal conductivity 1.1 W/(m K) (295 K, less the electrons' part, lattice part)."], "structure": {"cell": {"a": 6.222, "c": 12.291}, "sites": [["Cu", "4d", 0, 0.5, 0.25], ["Hg", "2a", 0, 0, 0], ["Sn", "2b", 0, 0, 0.5], ["Te", "8i", 0.2476, 0.2476, 0.3574]], "relaxed_in": "r²SCAN+rVV10", "starting_structure": "a calculated one from the Materials Project"}, "ground_state": {"method": "r²SCAN+rVV10", "program": "dft", "energy_above_hull_meV_per_atom": 2, "magnetic_order": "none"}, "notes_on_the_results": {"notes": ["In r²SCAN+rVV10 the crystal has no gap, or one of under 0.1 eV. Heat that electrons carry, which is most of a good metal's, is left out, and so is their scattering of phonons. In our test, InAs, InSb and black phosphorus, whose calculated gaps are under 0.1 eV, came within 13% of their measured conductivities. Cu, TiC and θ-TaN came within 15% of the lattice's part in published calculations that have that scattering, but W was 4 times as high. Al was about 2 to 3.5 times as high as published even without it.", "The conductivity would be 30% higher without four-phonon scattering, and 1% lower in the relaxation-time approximation.", "Our own correction for the longest sound waves, which phono3py's mesh samples poorly, gives 16% of the conductivity.", "A separate calculation of its harmonic spectrum, by frozen waves, found no imaginary mode at its own wavevectors."]}, "run_times": {"this_property": ["Drawing of randomly displaced supercells: 1 s on 4 vCPUs (Intel Xeon).", "r²SCAN+rVV10 single point, 144 runs: from 25 s (24 atoms, 36 k-points) to 4.4 min (40 atoms, 60 k-points) on 16 vCPUs, summing to 3.0 h.", "phono3py and FourPhonon, phonon Boltzmann transport with three-phonon scattering and randomly sampled four-phonon processes, after a fit of force constants to given forces (8 atoms, 1,210 three-phonon q-points): 2.4 min on 16 vCPUs (AMD EPYC).", "Together these used 48 vCPU-hours."]}}